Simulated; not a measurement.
{"formula": "Cs3MnF6", "space_group": "I4/mmm", "property": "relaxed structure and formation energy", "method": {"name": "r²SCAN+U (U = 1.7 eV on Mn)", "program": "dft", "known_error": "On oxides and halides with a U in our tests, it missed measured formation enthalpies by 0.03 eV per atom and volumes by 1% on average. Its competing phases and elements may have used any of our builds. Put on one zero, their energies agreed within 0.13 meV per atom in nine of ten, but about one magnetic run in fifty ended in another state."}, "notes": ["A learned potential took the relaxation's first steps, and DFT finished it. No distortion of lower symmetry was looked for, except any that an order of spins or orbitals brings, so the crystal may be unstable against one.", "The hull is built from a list of measured and predicted phases of these elements, in the same method. Most of those were relaxed by a learned potential and then loosely by DFT, which in a few left the potential's cell as it was.", "The energies of the metals with a U, and of O₂, F₂ and Cl₂, each have a shift that is fitted to measured formation enthalpies.", "In our tests on fluorides of Cr and Co, the method favoured the metal's higher valence by about 0.2 eV per metal atom, which bears on the energy above the hull.", "A label such as Cs1 counts that element's sites, in the structure's order.", "The formation energy is relative to bcc Cs, Mn's fitted energy and F₂'s fitted energy.", "In our tests on five chlorides and bromides, the gap in r²SCAN with a U was up to 1.5 eV too narrow. We have tested no fluoride, whose gap may be several eV too narrow.", "r²SCAN+U can choose the wrong magnetic order, or give one to a crystal that really has none."], "caution": "Some of these results are doubtful; see the notes after them.", "values": {"formation_energy_eV_per_atom": -2.968, "energy_above_hull_meV_per_atom": 16, "band_gap_eV": 1.65, "gap_is_direct": false, "least_direct_gap_eV": 1.72, "density_g_per_cm3": 4.44, "volume_Å3_per_atom": 21.24, "magnetic_order": "ferromagnetic", "kind_of_order_is_decided_in_this_method": false, "net_moment_μB_per_formula_unit": 4.0, "dimensions_of_bonding": 3, "is_polar": false, "nearest_neighbours_Å": {"Mn–F": 1.87, "Cs–F": 2.79}, "neighbours": {"Cs1": "6 F at 2.79 Å [CsF₆ octahedron]", "Cs2": "12 F (4 at 3.31 and 8 at 3.41 Å) [distorted CsF₁₂ cuboctahedron]", "Mn": "6 F (4 at 1.87 and 2 at 2.10 Å) [MnF₆ octahedron, uneven bonds]", "F1": "1 Mn at 2.10 Å and 5 Cs (1 at 2.79 and 4 at 3.31 Å)", "F2": "1 Mn at 1.87 Å and 5 Cs (1 at 2.79 and 4 at 3.41 Å)"}, "lowest_mixture_of_other_formulas": [{"formula": "Cs2MnF5", "space_group": "P4/mmm", "share_of_atoms": 0.8, "formation_energy_eV_per_atom": -3.012, "structure_is_from": "the Materials Project"}, {"formula": "CsF", "space_group": "Fm-3m", "share_of_atoms": 0.2, "formation_energy_eV_per_atom": -2.867, "structure_is_from": "the Materials Project"}], "energy_above_that_mixture_meV_per_atom": 16}, "structure": {"cell": {"a": 6.59, "c": 9.779}, "sites": [["Cs", "2a", 0, 0, 0], ["Cs", "4d", 0, 0.5, 0.25], ["Mn", "2b", 0, 0, 0.5], ["F", "4e", 0, 0, 0.2855], ["F", "8h", 0.2993, 0.2993, 0]], "relaxed_in": "r²SCAN+U (U = 1.7 eV on Mn)", "before_relaxation": {"source": "a calculated one, made by putting other elements into a structure from the Materials Project or the Crystallography Open Database and relaxing it with the learned potential PET-OMat", "space_group": "I4/mmm", "cell": {"a": 6.686, "c": 9.919}, "sites": [["Cs", "2a", 0, 0, 0], ["Cs", "4d", 0, 0.5, 0.25], ["Mn", "2b", 0, 0, 0.5], ["F", "4e", 0, 0, 0.2857], ["F", "8h", 0.2988, 0.2988, 0]]}}, "notes_on_the_results": {"notes": ["The lowest orders that were compared lie within 1 meV per magnetic atom of each other, so in this method the crystal would order only below about 10 K, if at all, unless other pairs of spins couple more strongly.", "Another structure of this formula, one built by analogy in space group P4/mnc, lies 8 meV per atom below the crystal. That structure has a formation energy of −2.976 eV per atom and 20.9 Å³ per atom, and is listed with 20 atoms in its primitive cell. On its own mesh of k-points, that structure's gap is 1.8 eV in r²SCAN+U (a full calculation may find another magnetic order, and a gap that differs by about 1 eV).", "The magnetic order is undecided, since the lowest states are too close to rank with confidence.", "Occupations of the d shells' natural orbitals, out of 1 for each spin, with U = 1.7 eV on Mn: Mn, majority 1.00 × 2, 0.99 × 2, 0.34 and minority 0.21, 0.14, 0.08, 0.06 × 2.", "The electrons with a U may settle in several states, and this is the lowest that a search found in this cell.", "The band gap is indirect, from the zone-boundary point k = (0.5, 0, 0.5) to Γ. Both edges of the gap belong to the majority spin. The least direct gap within one spin lies at a point near k = (0, 0, 0.51). Here k is in the reciprocal axes of the conventional cell."]}, "run_times": {"relaxation_and_ground_state": ["r²SCAN+U single point, 10 runs (spin-polarised): from 6 s (10 atoms, 3×3×3 k-mesh, light settings) to 16 s (10 atoms, 6×6×6 k-mesh) on 4 vCPUs (Intel Xeon), summing to 2.0 min.", "r²SCAN+U single point, 2 runs (20 atoms, spin-polarised): 12 s (32 k-points, light settings) and 19 s (108 k-points) on 16 vCPUs (Intel Xeon).", "r²SCAN+U search for the lowest filling of the orbitals, 2 runs (10 atoms, 16 k-points, spin-polarised, light settings): 5 to 7 s each on 4 vCPUs (AMD EPYC).", "r²SCAN+U relaxation (10 atoms, 75 k-points, spin-polarised, 7 steps): 36 s on 4 vCPUs (Intel Xeon).", "r²SCAN+U single point with band energies, 2 runs (10 atoms, 6×6×6 k-mesh, spin-polarised): 9 s (bands at 38 k-points) and 13 s (bands at 50 k-points) on 16 vCPUs (Intel Xeon).", "Together these used 25 vCPU-minutes."]}}